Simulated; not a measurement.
{"formula": "Nd2Mo4O15", "space_group": "P-1", "property": "Bader charges", "method": {"name": "r²SCAN, with Bader's analysis of the density", "program": "our DFT code", "known_error": "In our tests on ten compounds of lanthanides with 4f in the core, our DFT code's charge on the lanthanide was 0.03 to 0.08 e higher than VASP's, and no other element's differed by more."}, "notes": ["Sites are numbered by element in the order of the structure's list, and are given only where an element's atoms differ by 0.05 e or more.", "A Bader charge is not an oxidation state: in a salt it's usually smaller, and in an alloy it also counts how the atoms share the space.", "Our own script averages the atoms' charges, and gives any maximum of the density on a bond between two like atoms of a non-metal or metalloid to those atoms.", "The remaining notes are on the crystal's structure and ground state.", "A real form can lie above another if it is made at high pressure or temperature. DFT can also misrank two forms, as r²SCAN puts rutile above anatase, and hcp Co above bcc.", "Nd is calculated as trivalent, with its 4f electrons held in the core, so their moment and levels are left out. Its PAW file is pslibrary's, regenerated with an added f projector that was set by agreement with VASP.", "The gap in r²SCAN is usually too narrow, but the 4f levels that are left out, above all Pr's and Tb's, can really lie inside a wide gap, and make the real one narrower still."], "values": {"mean_charges_e": {"Nd": 2.36, "Mo": 2.77, "O": -1.05}, "charges_of_unlike_sites_e": {"Mo1": 2.77, "Mo2": 2.76, "Mo3": 2.76, "Mo4": 2.81, "O1": -1.16, "O2": -1.07, "O3": -1.05, "O4": -1.16, "O5": -1.06, "O6": -1.07, "O7": -1.04, "O8": -0.98, "O9": -1.04, "O10": -1.07, "O11": -1.04, "O12": -1.16, "O13": -1.05, "O14": -0.8, "O15": -1.05}, "mean_basin_volumes_Å3": {"Nd": 16.6, "Mo": 10.4, "O": 16.3}}, "structure": {"cell": {"a": 7.333, "b": 7.541, "c": 11.859, "alpha": 88.64, "beta": 83.11, "gamma": 84.77}, "sites": [["Nd", "2i", 0.1784, 0.0934, 0.223], ["Nd", "2i", 0.2616, 0.5944, 0.778], ["Mo", "2i", 0.0644, 0.7538, 0.4758], ["Mo", "2i", 0.2224, 0.5774, 0.1277], ["Mo", "2i", 0.2705, 0.0793, 0.8719], ["Mo", "2i", 0.4094, 0.3295, 0.4645], ["O", "2i", 0.0722, 0.4085, 0.1803], ["O", "2i", 0.0848, 0.7398, 0.6229], ["O", "2i", 0.1244, 0.9531, 0.4067], ["O", "2i", 0.1487, 0.9103, 0.8148], ["O", "2i", 0.1556, 0.7863, 0.1893], ["O", "2i", 0.1715, 0.2796, 0.5483], ["O", "2i", 0.2012, 0.1032, 0.0173], ["O", "2i", 0.2004, 0.5745, 0.4127], ["O", "2i", 0.2163, 0.6042, 0.9814], ["O", "2i", 0.232, 0.2881, 0.8051], ["O", "2i", 0.3787, 0.2409, 0.3323], ["O", "2i", 0.417, 0.5129, 0.5963], ["O", "2i", 0.4465, 0.5009, 0.1533], ["O", "2i", 0.453, 0.8295, 0.4776], ["O", "2i", 0.4949, -0.0052, 0.1508]], "relaxed_in": "r²SCAN", "starting_structure": "a measured one from the Crystallography Open Database"}, "ground_state": {"method": "r²SCAN", "program": "our DFT code", "energy_above_hull_meV_per_atom": 11, "magnetic_order_without_4f_moments": "none"}, "notes_on_the_results": {"notes": ["The remaining notes are on the crystal's structure and ground state.", "The crystal lies 11 meV per atom above another structure of this formula, a measured one (COD 1535931) in space group P-1 too but with its atoms arranged differently."]}, "run_times": {"this_property": ["Our DFT code, r²SCAN single point with Bader charges (42 atoms, 75 k-points): 2.1 min on 16 vCPUs (Intel Xeon)."]}}